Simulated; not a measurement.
{"formula": "NpF5", "space_group": "I4/m", "property": "Bader charges", "method": {"name": "r²SCAN+rVV10, with Bader's analysis of the density", "program": "our DFT code", "known_error": "In our tests on over 100 crystals, our DFT code's and VASP's mean charges of an element differed by 0.01 e in the median, and by about 0.3 e at most, in perchlorates, where our DFT code's match a calculation with all the electrons."}, "notes": ["Sites are numbered by element in the order of the structure's list, and are given only where an element's atoms differ by 0.05 e or more.", "A Bader charge is not an oxidation state: in a salt it's usually smaller, and in an alloy it also counts how the atoms share the space.", "Our own script averages the atoms' charges, and gives any maximum of the density on a bond between two like atoms of a non-metal or metalloid to those atoms.", "The values leave out spin–orbit coupling.", "The remaining notes are on the crystal's structure and ground state.", "A partly filled 5f shell has several states in r²SCAN, and a calculation can end in one that is up to 0.1 eV per atom above the lowest, with another gap and another ranking of the magnetic orders.", "The ground state's moments on neptunium are the spins alone, without the orbital moments that spin–orbit coupling brings. The real moments on neptunium, and their order, may be quite different, or they may vanish.", "r²SCAN puts the filled 5f levels of neptunium too high and the empty ones too low, so the real gap may be much wider than r²SCAN's, as it was by 1.5 to 2 eV in our tests of three dioxides.", "r²SCAN+rVV10 can choose the wrong magnetic order, or give one to a crystal that really has none."], "caution": "The crystal's structure or ground state is in some doubt; see the notes after the results.", "values": {"mean_charges_e": {"Np": 3.04, "F": -0.61}, "charges_of_unlike_sites_e": {"F1": -0.7, "F2": -0.58}, "mean_basin_volumes_Å3": {"Np": 15.0, "F": 14.9}}, "structure": {"cell": {"a": 6.332, "c": 4.464}, "sites": [["Np", "2a", 0, 0, 0], ["F", "2b", 0, 0, 0.5], ["F", "8h", 0.1107, 0.2969, 0]], "relaxed_in": "r²SCAN+rVV10", "starting_structure": "a calculated one from the Alexandria database"}, "ground_state": {"method": "r²SCAN+rVV10", "program": "our DFT code", "energy_above_hull_meV_per_atom": 22, "magnetic_order": "antiferromagnetic"}, "notes_on_the_results": {"notes": ["The remaining notes are on the crystal's structure and ground state.", "Learned potentials relaxed some other structures of this formula and put them higher, and DFT didn't calculate them, so one may still be lower.", "In its magnetic order, a distortion strains the crystal by up to 1.3% and shifts atoms by up to 0.02 Å, which is averaged out in the structure that is given."]}, "run_times": {"this_property": ["Our DFT code, r²SCAN+rVV10 single point with Bader charges (12 atoms, 240 k-points, spin-polarised): 46 s on 16 vCPUs (AMD EPYC)."]}}